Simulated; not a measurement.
{"formula": "C30H18O6", "space_group": "P-1", "property": "orbital make-up of the electronic states", "method": {"name": "r²SCAN+rVV10, with Löwdin's projections of the states", "program": "our DFT code", "known_error": "In our tests on 61 crystals, our DFT code and VASP agreed within 0.05 eV on a centre and 1 point on a share nine times in ten, but another choice of orbitals often changes a share by 10 to 60% of itself, and typically moves a centre by 0.1 eV, or by 0.3 for an early metal's d and 0.7 for a metal's p."}, "notes": ["Our DFT code projects the states on free atoms' orbitals, made orthogonal by Löwdin's method, and our own script averages over energy, so counts and shares are approximate.", "A shell's centre is the mean energy of the middle 80% of its filled states, over all its element's atoms, and its marks are the means around their 10% and 90% points. Its count includes its share of the bonds, so a formally empty shell has one too.", "Energies are from the valence-band top, and states are counted down to −12 eV. A shell may have gaps between its marks, so its centre is a mean and needn't be a level. Weight in a distant band can pull a mark far out, and the centre too.", "The shares of the highest filled and the lowest empty state are means over any states that are degenerate with them. Those within 0.3 eV can differ, since a flatter band nearby can outweigh that state.", "The rest of the states lies in shells that aren't named, such as most elements' outer s, or in no orbital, as between the atoms.", "The remaining notes are on the crystal's structure and ground state.", "In a crystal of molecules, the gap in r²SCAN+rVV10 was typically 35 to 45% narrower than by G₀W₀ in our tests."], "caution": "Some of these results are doubtful; see the notes after them.", "values": {"filled_shells": {"C 2p": {"electrons_per_atom": 2.7, "centre_eV": -5.39, "lower_mark_eV": -10.0, "upper_mark_eV": -1.2}, "H 1s": {"electrons_per_atom": 0.7, "centre_eV": -7.15, "lower_mark_eV": -10.4, "upper_mark_eV": -5.0}, "O 2p": {"electrons_per_atom": 4.1, "centre_eV": -6.09, "lower_mark_eV": -10.1, "upper_mark_eV": -2.8}}, "shares_within_0.3_eV_of_the_valence_band_top_percent": {"C 2p": 98, "O 2p": 1, "the rest": 1}, "shares_within_0.3_eV_of_the_conduction_band_bottom_percent": {"C 2p": 88, "O 2p": 7, "the rest": 5}, "shares_of_the_highest_filled_state_percent": {"C 2p": 99, "O 2p": 1, "the rest": 1}, "shares_of_the_lowest_empty_state_percent": {"C 2p": 88, "O 2p": 7, "the rest": 5}}, "structure": {"cell": {"a": 5.646, "b": 9.454, "c": 10.994, "alpha": 107.21, "beta": 99.81, "gamma": 105.31}, "sites": [["C", "2i", 0.0328, 0.3681, 0.4124], ["C", "2i", 0.0647, 0.9839, 0.8533], ["C", "2i", 0.0664, 0.2307, 0.3236], ["C", "2i", 0.1037, 0.5465, 0.638], ["C", "2i", 0.1363, 0.4159, 0.5496], ["C", "2i", 0.1516, 0.6583, 0.9824], ["C", "2i", 0.1794, 0.178, 0.6129], ["C", "2i", 0.1873, 0.0443, 0.1975], ["C", "2i", 0.1942, 0.5858, 0.7803], ["C", "2i", 0.2652, 0.3196, 0.5992], ["C", "2i", 0.2719, 0.1823, 0.3128], ["C", "2i", 0.3916, 0.6516, 0.9938], ["C", "2i", 0.3992, 0.1381, 0.6526], ["C", "2i", 0.3964, 0.7413, 0.3384], ["C", "2i", 0.4192, 0.604, 0.8628], ["H", "2i", -0.017, 0.1076, 0.5932], ["H", "2i", 0.0418, 0.6836, 0.0522], ["H", "2i", 0.2094, 0.0733, 0.938], ["H", "2i", 0.1932, 0.7156, 0.3095], ["H", "2i", 0.3, 0.9767, 0.156], ["H", "2i", 0.4029, 0.0332, 0.6718], ["H", "2i", 0.4625, 0.2413, 0.3776], ["H", "2i", 0.4136, 0.4105, 0.1666], ["H", "2i", 0.4703, 0.3241, 0.9154], ["O", "2i", 0.0281, 0.6181, 0.8536], ["O", "2i", 0.142, 0.8721, 0.7778], ["O", "2i", 0.4744, 0.6293, 0.3707]], "relaxed_in": "r²SCAN+rVV10", "starting_structure": "a measured one from the Crystallography Open Database"}, "ground_state": {"method": "r²SCAN+rVV10", "program": "our DFT code", "energy_above_hull_meV_per_atom": 328, "magnetic_order": "none"}, "notes_on_the_results": {"notes": ["What a shell has below the lowest energy that is counted, as in the 2s bands of N, O and F, is left out, so its count can be short. That limit may run through a band here, so the marks and centres of C 2p, H 1s and O 2p may depend on it.", "The remaining notes are on the crystal's structure and ground state.", "Its volume ends 6% smaller than in the measured structure from which it began. The calculation leaves out thermal and zero-point expansion."]}, "run_times": {"this_property": ["Our DFT code, r²SCAN+rVV10 single point with density of states (54 atoms, 45 k-points, 462-point k-mesh for the density of states): 3.0 min on 16 vCPUs (Intel Xeon)."]}}